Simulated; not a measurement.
{"material": "ZrO2 with C on 3.12% of the anion sites and compensating vacancies on 3.12% of the O sites, stress-free", "series": ["Fluorite oxides with 2 C on anion sites and 2 anion vacancies, in a cell of 32 formula units, stress-free: the host changes", "ZrO2 with n C on anion sites and n anion vacancies, in a cell of 32 formula units, stress-free: the number n changes"], "method": "Plane-wave PAW DFT in our DFT code, with static nuclei, in a neutral periodic cell of 32 formula units, Zr32C2O60. Structures were searched with the learned potential PET-MAD, which also proposed the steps, and relaxed on r²SCAN+rVV10's forces at the k-point (¼, ¼, ¼). Values in r²SCAN, PBEsol and LDA are each relaxed again in that functional, on its own lattice, and HSE06's are single points on the r²SCAN+rVV10 structures. Energies, gaps and charges are taken on four k-points that include Γ, after a search for lower electronic states, which also tries spin in the main method, and in the others if the gap is narrow. A gap is between the last filled and the first empty level there, a defect's included. The smooth cutoff is centred at 570 eV, or 510 eV in HSE06. The cell's edges are free and its angles held. The polar phase's long axis is a, its polar and spacer layers alternate along b, and its polar axis is c. Space groups are those of the pure oxides. The starting state was tested for a plateau by relaxing its atoms further, towards 0.001 eV/Å, and then its cell if they moved, and any fall of over 0.5 meV per formula unit was kept. The reversed states and any minimum on a route weren't tested so. Coordinations are Hoppe's effective ones, with their weighted bond lengths. The dopants' and vacancies' sites aren't searched again in the reversed state, so it can differ in energy. Uniform reversal is a climbing elastic band on which the rows of anions along c are held in step, as is the ions' net shift along a and b. The atoms are otherwise free. A barrier is its top over the starting state. That top wasn't tested for a second unstable direction, so a lower way may lie beside it. The polarisation is half the charge that a reversal moves along c, by Berry phases. Those phases, and the images' and the reversed state's energies, are at (¼, ¼, ¼). The steepest slope is the field along c at which the band's own path would run downhill throughout. Nothing is relaxed in a field, so it only estimates the intrinsic coercive field. Real films switch by nuclei and moving walls, at lower fields. The free path holds no atoms, and its barrier depends on the cell's size. It was searched with PET-MAD, on which its way between the saddles rests. The other methods have only the saddle that is highest in the main one.", "known_errors": ["The checks against measurements give mean differences, for r²SCAN+rVV10 unless another method is named. Our marks were set beforehand. A value's is in brackets, and changes between compositions or stresses have to be within 50% of their size, with 80% going the right way.", "The polarisation by the tetragonal route, against spontaneous ones inferred from Y-doped HfO2 films: 12% off on 3 values (mark 20%). This met our marks.", "That polarisation, against √3 times the remanent one of (111) HfO2 films with Ce, Y or Zr: 2.1 times as large on 5 values (mark 20%); the changes are 46% off; 2 of 2 go the right way. This missed our marks. A remanent value counts only the part of a film that is polar and switches.", "The steepest slope of a uniform reversal's energy against its polarisation, on the route where it's least, against the coercive fields along c of (111) HfO2 films with Ce, Y or Zr: 7.7 times as large on 5 values (mark 50%). This missed our marks. Films switch by nuclei and moving walls.", "Barriers have no measured values. Other dopants weren't checked, nor the effects of vacancies or strain.", "VASP's r²SCAN+rVV10 differs by 4% on 22 barriers (of 74 meV per formula unit on average).", "In undoped crystals, on 24 barriers (of 106 meV per formula unit on average), the differences from the RPA are 5% for r²SCAN+rVV10, 7% for r²SCAN, 5% for PBEsol, 9% for LDA and 12% for HSE06.", "The free path is searched twice, the second time harder, and the lower sound one is kept. ", "Our DFT code warns that the Berry phases' mesh is coarse, but 2×2×4 k-points changed 15 polarisations by 0.3% at most.", "Another quasi-random arrangement of the dopants changed 48 uniform barriers by 11% on average, and 37 meV per formula unit at most."], "doubts": ["Some of these results are doubtful; see the notes after them."], "starting_state": {"r²SCAN+rVV10": {"a_b_c_A": [5.244, 5.088, 5.106], "volume_per_cation_site_A3": 34.06, "by_element": {"Zr": {"coordination": 6.5, "bond_A": 2.148, "bader_charge_e": 2.65}, "O": {"coordination": 3.4, "bond_A": 2.147, "bader_charge_e": -1.35}, "C": {"coordination": 3.9, "bond_A": 2.175, "bader_charge_e": -1.92}}, "mean_anion_shifts_from_fluorite_A": {"tetragonal_along_a": 0.315, "polar_along_c": 0.24, "antipolar_along_c": 0.225}}, "gap_eV": {"r²SCAN+rVV10": 2.51, "HSE06": 3.26}}, "uniform_reversal": {"by the tetragonal structure": {"motion": "The threefold oxygens go back through their fluorite sites, and the same layers end polar.", "no_band_to_a_reversed_state": "In r²SCAN+rVV10 the reversed state relaxed to a structure nearer to the tetragonal phase. It ended 0.14 Å rms from the pure tetragonal phase, with 0 atoms over 0.7 Å from its sites, and 8% of the way to the antipolar phase.", "barrier_to_the_tetragonal_phase_meV_per_formula_unit": {"r²SCAN+rVV10": 14.3, "HSE06": 15.6}, "r²SCAN+rVV10": {"tetragonal_minimum": "yes", "anions'_mean_travel_against_the_cations_A": 0.222, "effective_charge_of_an_anion_over_that_travel_e": -2.02, "images": {"charge_switched_uC_per_cm2": [0.0, 5.6, 11.4, 19.1, 25.0, 32.4, 40.8], "energy_meV_per_formula_unit": [0.0, 3.5, 10.2, 14.4, 11.9, 4.3, -0.9], "largest_force_left_eV_per_A": 0.05}}, "top": {"r²SCAN+rVV10": {"a_b_c_A": [5.215, 5.102, 5.107], "volume_per_cation_site_A3": 33.97, "by_element": {"Zr": {"coordination": 6.4, "bond_A": 2.147, "bader_charge_e": 2.65}, "O": {"coordination": 3.3, "bond_A": 2.146, "bader_charge_e": -1.35}, "C": {"coordination": 3.9, "bond_A": 2.169, "bader_charge_e": -1.94}}, "mean_anion_shifts_from_fluorite_A": {"tetragonal_along_a": 0.271, "polar_along_c": 0.13, "antipolar_along_c": 0.099}}, "gap_eV": {"r²SCAN+rVV10": 2.66, "HSE06": 3.42}}}, "with the layers changing roles": {"motion": "The spacer layers turn polar as the polar ones turn into spacers. Halfway is the Pbcn structure, or the tetragonal one where the antipolar shift vanishes.", "barrier_meV_per_formula_unit": {"r²SCAN+rVV10": 45.7, "PBEsol": 46.3, "HSE06": 44.7}, "polarisation_uC_per_cm2": {"r²SCAN+rVV10": 44.4, "PBEsol": 46.2, "LDA": 47.5}, "steepest_slope_as_a_field_there_and_back_MV_per_cm": {"r²SCAN+rVV10": [7.6, 2.4], "PBEsol": [7.6, 2.5], "LDA": [10.8, 5.1]}, "reversed_state's_energy_meV_per_formula_unit": {"r²SCAN+rVV10": 44.8, "PBEsol": 44.6, "LDA": 48.1}, "antipolar_shift_near_halfway_A": {"r²SCAN+rVV10": 0.03, "PBEsol": 0.03, "LDA": 0.03}, "r²SCAN+rVV10": {"anions'_mean_travel_against_the_cations_A": 0.479, "effective_charge_of_an_anion_over_that_travel_e": -2.04, "images": {"charge_switched_uC_per_cm2": [0.0, 1.1, 1.1, 0.0, 0.6, 3.6, 8.7, 16.5, 28.3, 47.8, 63.8, 79.4, 88.8], "energy_meV_per_formula_unit": [0.0, 0.3, 0.2, 0.0, 0.0, 1.5, 7.0, 15.3, 14.8, 12.2, 34.4, 46.2, 44.8], "largest_force_left_eV_per_A": 0.07}}, "top": {"r²SCAN+rVV10": {"a_b_c_A": [5.259, 5.107, 5.1], "volume_per_cation_site_A3": 34.24, "by_element": {"Zr": {"coordination": 6.3, "bond_A": 2.139, "bader_charge_e": 2.65}, "O": {"coordination": 3.3, "bond_A": 2.141, "bader_charge_e": -1.35}, "C": {"coordination": 3.5, "bond_A": 2.153, "bader_charge_e": -1.92}}, "mean_anion_shifts_from_fluorite_A": {"tetragonal_along_a": 0.317, "polar_along_c": -0.185, "antipolar_along_c": 0.181}}, "gap_eV": {"r²SCAN+rVV10": 2.37, "HSE06": 3.03}}}, "across the cation planes": {"motion": "The threefold oxygens go on through a plane of cations, by the Pbcm structure. That moves charge the opposite way to the other two routes.", "no_band_to_a_reversed_state": "In r²SCAN+rVV10 the reversed state distorted past our own limits for counting it as that phase, or changed its variant. It ended 0.25 Å rms from the pure polar phase, with 4 atoms over 0.7 Å from its sites, and 36% of the way to the tetragonal phase."}}, "lowest_free_path_found": {"search": "PET-MAD relaxed 6 paths, towards 1 reversed state. The one that was kept, by its r²SCAN+rVV10 top, began as the route with the layers changing roles, taken as a moving front. It has 2 high summits in PET-MAD, of which r²SCAN+rVV10 refined 1.", "barrier_meV_per_formula_unit": {"r²SCAN+rVV10": 44.5, "PBEsol": 44.5, "LDA": 48.1}, "note": "Its rows of oxygen are in step at its top, as at a saddle of uniform reversal, though a single atom can lead the motion there.", "r²SCAN+rVV10": {"barrier_eV_per_cell": 1.42, "rows_of_oxygen_at_the_top": {"under a fifth of the way": 0, "on their way": 1, "over four fifths of the way": 15}}, "top": {"r²SCAN+rVV10": {"a_b_c_A": [5.266, 5.104, 5.097], "volume_per_cation_site_A3": 34.24, "by_element": {"Zr": {"coordination": 6.3, "bond_A": 2.14, "bader_charge_e": 2.65}, "O": {"coordination": 3.3, "bond_A": 2.142, "bader_charge_e": -1.35}, "C": {"coordination": 3.5, "bond_A": 2.148, "bader_charge_e": -1.91}}, "mean_anion_shifts_from_fluorite_A": {"tetragonal_along_a": 0.331, "polar_along_c": -0.212, "antipolar_along_c": 0.212}}, "gap_eV": {"r²SCAN+rVV10": 2.28, "HSE06": 2.93}}}, "changes": {"from": "ZrO2, stress-free", "the barrier to uniform reversal with the layers changing roles, in meV per formula unit": "Not compared, as the two cases' bands pass by different structures halfway.", "the barrier on the lowest free path found, in meV per formula unit": {"r²SCAN+rVV10": 2.3, "PBEsol": 2.9, "LDA": 9.8, "methods_agree_on_the_sign": "yes among these, but there is no value in r²SCAN", "note": "The two paths lead to different reversed states, by different routes, which the methods can rank differently."}}, "r²SCAN+rVV10_structure_at_the_top_with_the_layers_changing_roles": {"cell_A": [[10.518, 0.0, 0.0], [0.0, 10.214, 0.0], [0.0, 0.0, 10.2]], "fractional_positions": {"Zr": "0.0127 0.9895 0.0268; 0.0163 0.9975 0.5212; 0.9856 0.2665 0.2862; 0.9881 0.2481 0.7779; 0.0160 0.4925 0.0287; 0.0084 0.5029 0.5342; 0.9872 0.7559 0.2809; 0.9916 0.7449 0.7811; 0.2409 0.9931 0.2747; 0.2373 0.9952 0.7810; 0.2638 0.2530 0.0286; 0.2565 0.2582 0.5324; 0.2361 0.4875 0.2782; 0.2409 0.4916 0.7813; 0.2630 0.7501 0.0217; 0.2632 0.7562 0.5305; 0.5136 0.9850 0.0381; 0.5066 0.0020 0.5330; 0.4866 0.2510 0.2814; 0.4940 0.2480 0.7756; 0.5176 0.4903 0.0201; 0.5028 0.4927 0.5319; 0.4789 0.7453 0.2714; 0.4984 0.7639 0.7698; 0.7613 0.0191 0.2580; 0.7275 0.9980 0.7820; 0.7657 0.2633 0.0239; 0.7515 0.2556 0.5360; 0.7332 0.4882 0.2796; 0.7442 0.5054 0.7672; 0.7660 0.7476 0.0318; 0.7534 0.7357 0.5135", "O": "0.1727 0.0964 0.1150; 0.0811 0.1037 0.3666; 0.1599 0.1103 0.6238; 0.0790 0.1018 0.8730; 0.1101 0.3561 0.1522; 0.1360 0.3583 0.4017; 0.1064 0.3635 0.6545; 0.1467 0.3591 0.9031; 0.1842 0.5910 0.1101; 0.0721 0.5962 0.3575; 0.1743 0.6029 0.6154; 0.0851 0.5970 0.8680; 0.1105 0.8596 0.1532; 0.1426 0.8627 0.4014; 0.1029 0.8694 0.6536; 0.1439 0.8639 0.9051; 0.4217 0.1398 0.1235; 0.3320 0.1425 0.3728; 0.4082 0.1497 0.6224; 0.3272 0.1489 0.8671; 0.3627 0.3817 0.1538; 0.3856 0.3847 0.4005; 0.3563 0.3899 0.6500; 0.3963 0.3845 0.9007; 0.4280 0.6465 0.1087; 0.3231 0.6445 0.3650; 0.4219 0.6527 0.6136; 0.3305 0.6488 0.8618; 0.3598 0.8814 0.1494; 0.4020 0.8818 0.4000; 0.3566 0.8912 0.6506; 0.3948 0.8895 0.9002; 0.6709 0.1064 0.1100; 0.5923 0.0874 0.3684; 0.6473 0.1321 0.6430; 0.5755 0.0978 0.8771; 0.6102 0.3602 0.1541; 0.6316 0.3574 0.4045; 0.6017 0.3697 0.6558; 0.6491 0.3666 0.9011; 0.6756 0.5951 0.1123; 0.5818 0.6108 0.3721; 0.6635 0.5874 0.6070; 0.5822 0.6038 0.8599; 0.6170 0.8664 0.1828; 0.6419 0.8614 0.9151; 0.9146 0.1359 0.1371; 0.8329 0.1610 0.3763; 0.8995 0.1129 0.6312; 0.8303 0.1509 0.8745; 0.8632 0.3895 0.1541; 0.8821 0.4018 0.4040; 0.8576 0.3717 0.6550; 0.9011 0.3832 0.9036; 0.9385 0.6560 0.1075; 0.8156 0.6624 0.3295; 0.8343 0.6410 0.8804; 0.8645 0.8885 0.1403; 0.8784 0.8956 0.4042; 0.8904 0.8937 0.8757", "C": "0.6342 0.8699 0.6308; 0.9061 0.6613 0.6154"}}, "notes_on_the_results": {"doubts": ["In r²SCAN, the reversed state of the route with the layers changing roles relaxed to a structure nearer to the tetragonal phase. It ended 0.17 Å rms from the pure tetragonal phase, with 0 atoms over 0.7 Å from its sites, and 10% of the way to the antipolar phase.", "In r²SCAN no saddle was found near the free path's top, so it has no value there.", "The structure found as the free path's top lies no higher than an end of its path in HSE06 (43.7 meV per formula unit), so it's no top there, and isn't given as a barrier."]}, "run_times": ["tighter r²SCAN+rVV10 relaxations of the phases in our DFT code, 4 runs (94 atoms): 45 to 70 s each on 8 vCPUs (AMD EPYC 9755).", "one route's r²SCAN+rVV10 relaxations and elastic bands in our DFT code, with starts and steps from PET-MAD, 3 runs (94 atoms): 290 to 1,006 s each on 8 vCPUs (AMD EPYC 9755).", "a search for paths with PET-MAD, and its r²SCAN+rVV10 saddles in our DFT code, 2 runs (94 atoms): 260 to 354 s each on 16 vCPUs (AMD EPYC 9755).", "r²SCAN+rVV10 single points in our DFT code, with a search for lower electronic states and Bader charges (94 atoms): 1,321 s on 8 vCPUs (AMD EPYC 9755).", "the phases, bands and saddle relaxed again in r²SCAN, in our DFT code, with steps from PET-MAD (94 atoms): 532 s on 8 vCPUs (AMD EPYC 9755).", "tighter r²SCAN relaxations of the phases in our DFT code (94 atoms): 204 s on 8 vCPUs (AMD EPYC 9755).", "r²SCAN single points in our DFT code, with a search for lower electronic states (94 atoms): 382 s on 8 vCPUs (AMD EPYC 9755).", "the phases, bands and saddle relaxed again in PBEsol, in our DFT code, with steps from PET-MAD (94 atoms): 429 s on 8 vCPUs (AMD EPYC 9755).", "tighter PBEsol relaxations of the phases in our DFT code (94 atoms): 195 s on 8 vCPUs (AMD EPYC 9755).", "PBEsol single points in our DFT code, with a search for lower electronic states (94 atoms): 155 s on 8 vCPUs (AMD EPYC 9755).", "the phases, bands and saddle relaxed again in LDA, in our DFT code, with steps from PET-MAD (94 atoms): 544 s on 8 vCPUs (AMD EPYC 9755).", "tighter LDA relaxations of the phases in our DFT code (94 atoms): 107 s on 8 vCPUs (AMD EPYC 9755).", "LDA single points in our DFT code, with a search for lower electronic states (94 atoms): 150 s on 8 vCPUs (AMD EPYC 9755).", "HSE06 single points in our DFT code, with a search for lower electronic states, 2 runs (94 atoms): 12 to 50 s each on one H100.", "r²SCAN+rVV10 single points in our DFT code, with a search for lower electronic states and Berry phases (94 atoms): 1,141 s on 8 vCPUs (AMD EPYC 9755).", "PBEsol single points in our DFT code, with a search for lower electronic states and Berry phases (94 atoms): 157 s on 8 vCPUs (AMD EPYC 9755).", "LDA single points in our DFT code, with a search for lower electronic states and Berry phases (94 atoms): 153 s on 8 vCPUs (AMD EPYC 9755)."]}